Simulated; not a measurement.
{"formula": "LaCuPO", "space_group": "P4/nmm", "property": "relaxed structure and formation energy", "method": {"name": "r²SCAN", "program": "dft", "known_error": "On compounds other than oxides and halides in our tests, it missed measured formation enthalpies by 0.06 eV per atom and volumes by 1.6% on average. Its competing phases and elements may have used any of our builds. Put on one zero, their energies agreed within 0.13 meV per atom in nine of ten, but about one magnetic run in fifty ended in another state."}, "notes": ["A learned potential took the relaxation's first steps, and DFT finished it. No distortion of lower symmetry was looked for, except any that an order of spins or orbitals brings, so the crystal may be unstable against one.", "The hull is built from a list of measured and predicted phases of these elements, in the same method. Most of those were relaxed by a learned potential and then loosely by DFT, which in a few left the potential's cell as it was.", "In our tests the cohesive energies of 22 transition metals missed by 0.4 eV per atom on average, and a compound carries its elements' errors in proportion.", "The states at the Fermi level are averaged over about 0.1 eV.", "The formation energy is relative to double hcp La, fcc Cu, black P (measured enthalpies usually start from red P or else from white P, which lies higher) and O₂ molecules.", "Our list of phases has no other structure of this formula, so none was compared.", "r²SCAN binds monovalent Cu in oxides too weakly against divalent Cu and the metal, by about 0.1 eV for each Cu atom in our test against measurement. So it makes Cu₂O unstable against CuO and Cu, though the real one is stable."], "structure": {"origin_choice": 2, "cell": {"a": 4.033, "c": 8.398}, "sites": [["La", "2c", 0.25, 0.25, 0.3519], ["Cu", "2a", 0.75, 0.25, 0], ["P", "2c", 0.25, 0.25, 0.8586], ["O", "2b", 0.75, 0.25, 0.5]], "relaxed_in": "r²SCAN", "before_relaxation": {"source": "a calculated one from the Alexandria database", "space_group": "P4/nmm", "origin_choice": 2, "cell": {"a": 4.054, "c": 8.345}, "sites": [["La", "2c", 0.25, 0.25, 0.3516], ["Cu", "2a", 0.75, 0.25, 0], ["P", "2c", 0.25, 0.25, 0.8564], ["O", "2b", 0.75, 0.25, 0.5]]}}, "values": {"formation_energy_eV_per_atom": -1.957, "energy_above_hull_meV_per_atom": 30, "cohesive_energy_eV_per_atom": 5.47, "band_gap_eV": 0.0, "states_at_fermi_level_per_eV_per_atom": 0.36, "unenhanced_sommerfeld_coefficient_mJ_per_K2_per_mol_of_atoms": 0.85, "density_g_per_cm3": 6.06, "volume_Å3_per_atom": 17.07, "magnetic_order": "none", "dimensions_of_bonding": 3, "is_polar": false, "nearest_neighbours_Å": {"Cu–P": 2.34, "La–O": 2.37}, "neighbours": {"La": "4 O at 2.37 Å and 4 P at 3.36 Å", "Cu": "4 P at 2.34 Å and 4 Cu at 2.85 Å [CuP₄ tetrahedron, angles 105 to 119°]", "P": "4 Cu at 2.34 Å and 4 La at 3.36 Å", "O": "4 La at 2.37 Å"}, "shortest_distances_of_other_pairs_Å": {"La–Cu": 3.58, "La–La": 3.78}, "lowest_mixture_of_other_formulas": [{"formula": "La3Cu4P4O2", "space_group": "I4/mmm", "share_of_atoms": 0.609, "formation_energy_eV_per_atom": -1.57, "structure_is_from": "the Materials Project"}, {"formula": "La2CuPO2", "space_group": "P6_3/mmc", "share_of_atoms": 0.281, "formation_energy_eV_per_atom": -2.566, "structure_is_from": "our own calculations"}, {"formula": "LaPO4", "space_group": "P2_1/c", "share_of_atoms": 0.094, "formation_energy_eV_per_atom": -3.298, "structure_is_from": "the Materials Project"}, {"formula": "Cu", "share_of_atoms": 0.016}], "energy_above_that_mixture_meV_per_atom": 30}, "notes_on_the_results": {"notes": ["Through its 4 P and 4 O, La shares faces with 4 La, edges with 4 La and 4 Cu, and corners with 4 La and 8 Cu. Through its 4 P, Cu shares edges with 4 La and 4 Cu, and corners with 8 La and 4 Cu (Cu–P–Cu 119°).", "No lower state came from starting with parallel or opposed spins. The first, coarse run had moments, which died in the relaxation."]}, "run_times": {"relaxation_and_ground_state": ["The learned potential PET-MAD, first guess at the structure, which DFT may not use (8 atoms): 11 s on 4 vCPUs (AMD EPYC).", "r²SCAN single point, 10 runs: from 7 s (8 atoms, 216 k-points, light settings) to 31 s (16 atoms, 144 k-points, spin-polarised, light settings) on 4 vCPUs (AMD EPYC), summing to 2.6 min.", "r²SCAN single point, 2 runs (16 atoms, 108 k-points, spin-polarised, light settings): 15 to 26 s each on 16 vCPUs (AMD EPYC).", "r²SCAN relaxation, 2 runs (8 atoms, 294 k-points, spin-polarised, 6 steps): 12 to 15 s each on 16 vCPUs (AMD EPYC).", "r²SCAN single point with band energies (8 atoms, 300 k-points, bands at 160 k-points): 17 s on 4 vCPUs (AMD EPYC).", "Together these used 30 vCPU-minutes."]}}